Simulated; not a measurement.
{"reaction": "Sn(CH2Ph)Cl3 → SnCl3 + CH2Ph", "what": "Loss of CH2Ph from (benzyl)trichlorotin as a radical, in the gas", "ligands": {"CH2Ph": "benzyl"}, "about": "Each species is calculated as one uncharged molecule in vacuum, in its lowest form found, whatever its form in a real solid, liquid or vapour. Molecules are chosen to fill series, and some have never been made.", "series": ["Loss of CH2Ph from M(CH2Ph)Cl3 as a radical, in the gas", "Loss of X from SnCl3X as a radical, in the gas"], "method": {"program": "The DFT code, in Gaussian basis sets, with all electrons and scalar relativity (X2C).", "structures": "Shapes, conformers and spins were searched with the learned potential OrbMol-v2. The lowest few of each spin were then relaxed in PBE0-D3(BJ), which also gave the harmonic vibrations. That used x2c-TZVPPall on C and H, and the energies' basis on other atoms.", "energies": "Single points on those structures, each with a search for lower electronic states, in x2c-TZVPPall (quadruple zeta from K on) with added diffuse functions, and with no counterpoise correction. Open shells are unrestricted, and so is a singlet where that lowers it. Each species has the spin that is lowest in ωB97M-V, which is the main method. ωB97M(2) is a double hybrid.", "CCSD(T)": "On restricted Hartree–Fock orbitals, in x2c-TZVPPall, plus MP2's change on going to x2c-QZVPPall with added diffuse functions. Hf to Hg instead have cc-pwCVTZ-PP and cc-pwCVQZ-PP, with core potentials. The valence is correlated, with any shells just under it, and the rest is frozen. It isn't extrapolated to a complete basis.", "thermal_terms": "An ideal gas at 1 bar, of rigid rotors with PBE0-D3(BJ)'s unscaled harmonic vibrations. The entropy of modes under about 100 cm⁻¹ is damped by Grimme's formula. Only one conformer counts, so entropies and free energies of floppy molecules are rough. All the methods share these terms, and the spin–orbit shift.", "charges_and_bond_orders": "Intrinsic charges and spin populations come from the DFT code's own form of intrinsic atomic orbitals, and bond orders are Wiberg–Mayer indices in similar orbitals.", "spin_orbit_coupling": "Its shift is that of self-consistent two-component PBE0, in a triple-zeta basis with spin–orbit core potentials on heavy atoms. A light degenerate radical has its first-order lowering instead, and a free F, Cl or Br atom has its hydride's shift plus that lowering (an atom's from the DFT code's built-in PBE atom)."}, "check_against_measurements": "On 36 measured main-group bond enthalpies (nearly all to H, halogens or alkyls, and none of them to Ga or In), ωB97M-V is off by a mean of 10 kJ/mol (3.1%), and passes the marks that were set beforehand. Its changes between like molecules are 18% off, and 40 of the 40 clear ones have the right sign. The other methods' mean errors are PBE0-D3(BJ) 4.7% on 39, r²SCAN-D4 5.4% on 39, ωB97M(2) 3.3%, CCSD(T) 3.3% on 38. Cases that the two ωB97M functionals were probably fitted to don't count for those.", "check_of_the_search": "Of 139 random reactions that were searched again, with 2.5 times the effort and other random starts, 0 of 263 species and 2 of 32 saddles came out over 4 kJ/mol lower. The largest fall in a barrier was 41 kJ/mol (13%). The reaction enthalpies moved by a mean of 0.1 kJ/mol (0.04%). That leaves out 1 whose repeat hadn't ended.", "products_less_reactants": {"enthalpy_at_298_K_kJ_per_mol": {"ωB97M-V": 233.2, "PBE0-D3(BJ)": 222.2, "r²SCAN-D4": 202.2, "ωB97M(2)": 244.2, "CCSD(T)": 241.5}, "agreement": "The 5 values agree on its sign. They span 42 kJ/mol, or 18% of ωB97M-V's.", "its_parts_kJ_per_mol": {"ωB97M-V electronic energy": 244.4, "spin–orbit shift": 0.0, "PBE0-D3(BJ) zero-point energy": -10.8, "heating to 298 K": -0.3}, "PBE0-D3(BJ)_entropy_at_298_K_J_per_mol_K": 180, "ωB97M-V_Gibbs_energy_at_1_bar_kJ_per_mol": {"298 K": 179, "500 K": 140, "700 K": 99}, "D3(BJ)_dispersion's_part_of_PBE0's_value_kJ_per_mol": 17.6}, "the_broken_bond_in_PBE0-D3(BJ)": {"ligand": "CH2Ph", "distances_Å": {"Sn–C": 2.147}, "bond_order": 0.81, "relaxed_force_constant_N_per_m": 190, "ligand's_intrinsic_charge_e": -0.16, "ligand's_Bader_charge_e": -0.21, "electronic_energy_to_part_the_unrelaxed_fragments_kJ_per_mol": 275, "their_relaxation_afterwards_kJ_per_mol": {"the rest": -1, "the ligand": -42}}, "ceilings_on_the_rate": {"method": "A rough ceiling, as no path was searched: the equilibrium constant, times the rate at which the two products would rejoin if every collision of hard spheres 5 Å across did so, and at most kT/h. A barrier to rejoining, a change of spin or the need to line up makes the real rate lower, perhaps by powers of ten. It's the forward rate alone, in the high-pressure limit, so a small molecule at a reactor's pressure can be far slower, and a surface far faster. The rates aren't checked against measurements, and an error of 10 kJ/mol changes one 8-fold at 300 °C. The methods share their entropies, whose error can be tenfold too, and isn't in the spread.", "200 °C": {"log10_of_the_rate_per_s": {"ωB97M-V": -6.3, "PBE0-D3(BJ)": -5.1, "r²SCAN-D4": -2.9, "ωB97M(2)": -7.5, "CCSD(T)": -7.2}, "spread_across_methods_in_powers_of_ten": 4.6, "in_ωB97M-V": {"set_by": "the products' parting", "ΔH_kJ_per_mol": 232, "log10_of_the_prefactor_of_exp(−ΔH/RT)_per_s": 19.3}}, "300 °C": {"log10_of_the_rate_per_s": {"ωB97M-V": -1.7, "PBE0-D3(BJ)": -0.7, "r²SCAN-D4": 1.1, "ωB97M(2)": -2.7, "CCSD(T)": -2.5}, "spread_across_methods_in_powers_of_ten": 3.8, "in_ωB97M-V": {"set_by": "the products' parting", "ΔH_kJ_per_mol": 231, "log10_of_the_prefactor_of_exp(−ΔH/RT)_per_s": 19.3}}, "400 °C": {"log10_of_the_rate_per_s": {"ωB97M-V": 1.5, "PBE0-D3(BJ)": 2.3, "r²SCAN-D4": 3.9, "ωB97M(2)": 0.6, "CCSD(T)": 0.8}, "spread_across_methods_in_powers_of_ten": 3.3, "in_ωB97M-V": {"set_by": "the products' parting", "ΔH_kJ_per_mol": 230, "log10_of_the_prefactor_of_exp(−ΔH/RT)_per_s": 19.3}}}, "species": [{"species": "Sn(CH2Ph)Cl3", "name": "(benzyl)trichlorotin", "formula": "C7H7Cl3Sn", "spin": "singlet", "starts_relaxed": {"by the learned potential": 24, "by DFT, until clearly higher": 2}, "in_PBE0-D3(BJ)": {"bonds_to_the_centre": [{"ligand": "CH2Ph", "count": 1, "distances_Å": {"Sn–C": 2.147}, "bond_order": 0.81, "relaxed_force_constant_N_per_m": 190, "ligand's_intrinsic_charge_e": -0.16}, {"ligand": "Cl", "count": 3, "distances_Å": {"Sn–Cl": 2.318}, "bond_order": 0.82, "relaxed_force_constant_N_per_m": 224, "ligand's_intrinsic_charge_e": -0.37}], "angles_degrees": {"C–Sn–Cl": [111, 113], "Cl–Sn–Cl": [107]}, "centre's_charge_e": {"intrinsic": 1.26, "Bader": 1.9}, "dipole_moment_D": 3.64, "highest_filled_level_eV": -7.29, "orbital_gap_eV": 5.11, "zero_point_energy_kJ_per_mol": 321.2, "entropy_at_298_K_J_per_mol_K": 481, "strongest_harmonic_infrared_bands_[cm⁻¹,km/mol]": [[360, 43], [381, 132], [717, 39], [782, 28], [1539, 15]], "atoms_Å": "Sn 0.000 0.000 0.000; C -2.497 1.047 -2.599; C -2.646 1.114 -3.974; C -1.764 1.866 -4.736; C -0.731 2.551 -4.113; C -0.582 2.485 -2.738; C -1.466 1.736 -1.964; C -1.291 1.645 -0.489; H -3.185 0.451 -2.010; H -3.454 0.575 -4.453; H -1.879 1.916 -5.811; H -0.037 3.139 -4.700; H 0.232 3.016 -2.257; H -2.222 1.447 0.042; H -0.813 2.524 -0.059; Cl 0.342 -0.244 2.280; Cl 2.086 0.257 -0.967; Cl -0.865 -2.003 -0.770"}}, {"species": "SnCl3", "name": "tin trichloride", "formula": "Cl3Sn", "spin": "doublet", "⟨S²⟩_in_ωB97M-V": 0.755, "starts_relaxed": {"by the learned potential": 16, "by DFT, until clearly higher": 3}, "in_PBE0-D3(BJ)": {"bonds_to_the_centre": [{"ligand": "Cl", "count": 3, "distances_Å": {"Sn–Cl": 2.331}, "bond_order": 0.89, "relaxed_force_constant_N_per_m": 207, "ligand's_intrinsic_charge_e": -0.33}], "angles_degrees": {"Cl–Sn–Cl": [108]}, "centre's_charge_e": {"intrinsic": 1.0, "Bader": 1.58}, "centre's_intrinsic_spin_population": 0.59, "dipole_moment_D": 1.97, "highest_filled_level_eV": -7.72, "orbital_gap_eV": 2.65, "zero_point_energy_kJ_per_mol": 8.3, "entropy_at_298_K_J_per_mol_K": 348, "strongest_harmonic_infrared_bands_[cm⁻¹,km/mol]": [[118, 6], [345, 10], [366, 146]], "atoms_Å": "Sn 0.000 0.000 0.000; Cl -1.473 1.237 1.317; Cl 0.089 1.012 -2.099; Cl 2.119 0.175 0.958"}}, {"species": "CH2Ph", "name": "benzyl radical", "formula": "C7H7", "smiles": "[CH2]c1ccccc1", "spin": "doublet", "⟨S²⟩_in_ωB97M-V": 0.791}], "run_times": ["search over shapes, conformers and spins, with the learned potential OrbMol-v2, 3 runs (4 to 18 atoms): 23 to 115 s each on 4 vCPUs (AMD EPYC).", "PBE0-D3(BJ) relaxations and vibrations, in the DFT code (18 atoms): 494 s on 8 vCPUs (AMD EPYC).", "single points in four functionals, with PBE0's charges and bond orders, in the DFT code (18 atoms): 252 s on 8 vCPUs (AMD EPYC).", "PBE0-D3(BJ) relaxations and vibrations, in the DFT code, 2 runs (4 to 14 atoms): 91 to 277 s each on 4 vCPUs (AMD EPYC).", "single points in four functionals, with PBE0's charges and bond orders, in the DFT code, 2 runs (4 to 14 atoms): 46 to 86 s each on 4 vCPUs (AMD EPYC).", "PBE0 single points without and with spin–orbit coupling, in the DFT code (18 atoms): 35 s on 8 vCPUs (AMD EPYC).", "CCSD(T) in a triple-zeta basis, and MP2 in a quadruple-zeta one, in the DFT code (18 atoms): 26 s on one H200.", "PBE0 single points without and with spin–orbit coupling, in the DFT code, 2 runs (4 to 14 atoms): 39 to 43 s each on 4 vCPUs (AMD EPYC).", "CCSD(T) in a triple-zeta basis, and MP2 in a quadruple-zeta one, in the DFT code (4 atoms): 57 s on 8 vCPUs (AMD EPYC).", "CCSD(T) in a triple-zeta basis, and MP2 in a quadruple-zeta one, in the DFT code (14 atoms): 287 s on 16 vCPUs (AMD EPYC).", "PBE0-D3(BJ) single points of the two unrelaxed fragments, in the DFT code (4 atoms): 7 s on 8 vCPUs (AMD EPYC)."]}